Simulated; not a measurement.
{"material": "amorphous Ti₀.₈Zr₀.₂O₂ on GaAs", "family": "amorphous insulators on silicon, germanium and other cubic channels", "design": {"channel": "GaAs", "host": "Ti", "guest": "Zr", "share": 0.2, "nitrogen": 0}, "what": "one periodic stack of amorphous Ti₀.₈Zr₀.₂O₂ and GaAs(001), with two interfaces", "formula": "Ga48Ti36Zr9As40O102", "method": "A stack is periodic, with two abrupt interfaces on GaAs(001), and has no native oxide, interlayer, hydrogen or fixed charge. Both of the channel's faces end in Ga. The insulator has just enough extra anions to take the electrons of the faces' cut bonds. The insulator was melted and quenched between the faces by the learned potential PET-MAD, with every mass set to 25 u, under restraints that keep the channel whole, its back bonds free of anions, the anions apart and the film unpolarised. Then r²SCAN relaxed it for up to about eight steps at one k-point, with the channel's inner planes held, and lined up the two sides by the potentials at their atoms. The insulator's edges are medians over 6 cells of the glass alone, which PET-MAD quenched and r²SCAN relaxed. They are from PBE0 with 1/ε∞ of exact exchange, in one snapshot of PET-MAD's zero-point and 300 K vibrations. The channel's edges are HSE06's at r²SCAN's lattice, with the valence edge raised as spin–orbit coupling raises r²SCAN's. The code is our DFT code, but for the channel's lattice and spin–orbit shift and the glass's ε∞, which are VASP's.", "check_against_measurements": {"summary": "This method failed its check, against internal photoemission from one group on 12 channels and photoemission from seven groups on silicon. Between channels, a change in the insulator's conduction edge over the channel's valence edge was 0.68 eV off (root mean square), where 0.5 was allowed and predicting no change gives 0.70. A change of insulator was 0.69 eV off for electrons, against 0.64, and 0.87 for holes, against 0.92. Without silica, both were about twice as far off as predicting no change. Against internal photoemission, the conduction edges of insulators other than silica lay 0.5 eV too low on silicon, on average, and 0.5 eV too high on germanium. Barriers for holes were 0.7 eV too high on average, and Al₂O₃'s and HfO₂'s on silicon 0.9 to 2.3 eV too high. Nine of the alloy channels weren't compared, SiGe among them. The channel's gap, which the barrier for electrons subtracts, is unchecked, as are the density, the permittivity and the bonds.", "properties": {}}, "caveats": ["The potential feels no long-range field, and it sets where the ions near the interface end up, and so the interface's dipole. Melting eight pairs again in r²SCAN moved their mean barriers by up to 0.7 eV, and the standard errors leave that out.", "A stack has a gap if r²SCAN gives it over 0.3 eV at its one k-point. The others are averaged in, and the mean is unsound if they are the majority.", "By our own rule, a cell is partly crystallised if its cations' strongest Bragg peak is over half a perfect crystal's. Glassy ones have 0.15 to 0.4 of it, and some lie between.", "The hybrid's gaps of these glasses can miss those of real films by about 2 eV either way. Silica's is 9.9 eV against a measured 8.9 (Afanas'ev and Stesmans, 2000)."], "this_stack": {"electron_barrier_ev": 0.651, "hole_barrier_ev": 2.896, "r2scan_gap_at_one_k_point_ev": 1.136}, "mean_of_all_stacks": {"electron_barrier_ev": 0.721, "hole_barrier_ev": 2.827, "percent_with_a_gap": 100.0}, "partly_crystallised": false, "strongest_bragg_peak_of_the_cations": 0.163, "mean_atom_of_the_channel_faces": {"bonds_to_insulator_anions": 1.938, "bonds_to_insulator_cations": 0.0, "bonds_along_the_face": 0.0, "share_with_under_four_bonds": 0.125}, "largest_force_left_ev_angstrom": 0.472, "quench_ps": 14.4, "structure_from_learned_potential": {"lattice_angstrom": [[11.336, 0.0, 0.0], [0.0, 11.336, 0.0], [0.0, 0.0, 31.453]], "sites_fractional": [["Ga", 0.9815, 0.9799, 0.4512], ["Ga", 0.2976, 0.2722, 0.454], ["Ga", 0.0409, 0.531, 0.4564], ["Ga", 0.2566, 0.7462, 0.4621], ["Ga", 0.4804, 0.9831, 0.45], ["Ga", 0.7652, 0.2655, 0.4452], ["Ga", 0.4773, 0.4793, 0.4326], ["Ga", 0.7571, 0.7709, 0.4551], ["As", 0.1382, 0.3782, 0.4113], ["As", 0.3739, 0.1224, 0.4045], ["As", 0.1339, 0.8745, 0.4103], ["As", 0.3675, 0.6373, 0.4042], ["As", 0.633, 0.3739, 0.3995], ["As", 0.8749, 0.1212, 0.4053], ["As", 0.6298, 0.8815, 0.4061], ["As", 0.8759, 0.6231, 0.411], ["Ga", 0.0066, 0.2558, 0.363], ["Ga", 0.2469, 0.9991, 0.3612], ["Ga", 0.0015, 0.7499, 0.3645], ["Ga", 0.2491, 0.4995, 0.3605], ["Ga", 0.498, 0.2434, 0.3591], ["Ga", 0.7484, 0.0015, 0.3592], ["Ga", 0.5047, 0.7556, 0.3611], ["Ga", 0.7605, 0.5086, 0.3598], ["As", 0.125, 0.125, 0.3154], ["As", 0.375, 0.375, 0.3154], ["As", 0.125, 0.625, 0.3154], ["As", 0.375, 0.875, 0.3154], ["As", 0.625, 0.125, 0.3154], ["As", 0.875, 0.375, 0.3154], ["As", 0.625, 0.625, 0.3154], ["As", 0.875, 0.875, 0.3154], ["Ga", 0.0, 0.0, 0.2703], ["Ga", 0.25, 0.25, 0.2703], ["Ga", 0.0, 0.5, 0.2703], ["Ga", 0.25, 0.75, 0.2703], ["Ga", 0.5, 0.0, 0.2703], ["Ga", 0.75, 0.25, 0.2703], ["Ga", 0.5, 0.5, 0.2703], ["Ga", 0.75, 0.75, 0.2703], ["As", 0.125, 0.375, 0.2253], ["As", 0.375, 0.125, 0.2253], ["As", 0.125, 0.875, 0.2253], ["As", 0.375, 0.625, 0.2253], ["As", 0.625, 0.375, 0.2253], ["As", 0.875, 0.125, 0.2253], ["As", 0.625, 0.875, 0.2253], ["As", 0.875, 0.625, 0.2253], ["Ga", 0.0, 0.25, 0.1802], ["Ga", 0.25, 0.0, 0.1802], ["Ga", 0.0, 0.75, 0.1802], ["Ga", 0.25, 0.5, 0.1802], ["Ga", 0.5, 0.25, 0.1802], ["Ga", 0.75, 0.0, 0.1802], ["Ga", 0.5, 0.75, 0.1802], ["Ga", 0.75, 0.5, 0.1802], ["As", 0.125, 0.125, 0.1352], ["As", 0.375, 0.375, 0.1352], ["As", 0.125, 0.625, 0.1352], ["As", 0.375, 0.875, 0.1352], ["As", 0.625, 0.125, 0.1352], ["As", 0.875, 0.375, 0.1352], ["As", 0.625, 0.625, 0.1352], ["As", 0.875, 0.875, 0.1352], ["Ga", 0.998, 0.9997, 0.0898], ["Ga", 0.2537, 0.2515, 0.089], ["Ga", 0.9974, 0.5023, 0.092], ["Ga", 0.2482, 0.7589, 0.0901], ["Ga", 0.4974, 0.9985, 0.0867], ["Ga", 0.747, 0.2543, 0.0898], ["Ga", 0.5004, 0.5005, 0.0875], ["Ga", 0.7513, 0.75, 0.088], ["As", 0.1224, 0.3806, 0.0492], ["As", 0.3734, 0.1302, 0.0385], ["As", 0.1299, 0.8901, 0.0419], ["As", 0.3725, 0.6362, 0.0462], ["As", 0.6355, 0.3805, 0.0397], ["As", 0.8729, 0.1282, 0.0469], ["As", 0.6289, 0.875, 0.0408], ["As", 0.8807, 0.6217, 0.0433], ["Ga", 0.9919, 0.2643, 0.0047], ["Ga", 0.207, 0.0545, 0.9913], ["Ga", 0.0339, 0.7271, 0.0044], ["Ga", 0.2313, 0.5201, 0.006], ["Ga", 0.539, 0.2256, 0.9977], ["Ga", 0.7455, 0.0192, 0.9987], ["Ga", 0.485, 0.7638, 0.9978], ["Ga", 0.7968, 0.4727, 0.9931], ["O", 0.4633, 0.046, 0.9044], ["Ti", 0.4919, 0.0185, 0.6738], ["O", 0.2643, 0.2714, 0.904], ["Ti", 0.6259, 0.8381, 0.7543], ["O", 0.4587, 0.851, 0.5614], ["O", 0.9517, 0.1984, 0.7475], ["O", 0.3382, 0.0591, 0.6674], ["O", 0.284, 0.5141, 0.6927], ["O", 0.7535, 0.561, 0.9464], ["O", 0.1523, 0.4423, 0.8066], ["Ti", 0.6796, 0.5133, 0.819], ["O", 0.5176, 0.9553, 0.7285], ["Ti", 0.1172, 0.6771, 0.9118], ["O", 0.7116, 0.5849, 0.7709], ["O", 0.6433, 0.1174, 0.968], ["O", 0.592, 0.2464, 0.8655], ["O", 0.4922, 0.6587, 0.6769], ["O", 0.3113, 0.0375, 0.7678], ["Ti", 0.0841, 0.1858, 0.7199], ["O", 0.0947, 0.1727, 0.9704], ["O", 0.5739, 0.3777, 0.6452], ["O", 0.7761, 0.2811, 0.6177], ["Ti", 0.2136, 0.915, 0.7412], ["Zr", 0.0052, 0.4826, 0.8469], ["O", 0.9884, 0.6662, 0.6619], ["Ti", 0.2373, 0.6118, 0.5592], ["Ti", 0.5308, 0.3008, 0.815], ["Zr", 0.1054, 0.9479, 0.843], ["O", 0.8407, 0.9629, 0.9567], ["O", 0.8944, 0.8513, 0.4731], ["O", 0.9359, 0.4481, 0.6646], ["O", 0.3206, 0.415, 0.9763], ["O", 0.0122, 0.4292, 0.5025], ["O", 0.903, 0.9084, 0.6494], ["O", 0.3808, 0.0841, 0.5788], ["O", 0.9278, 0.0694, 0.5814], ["Ti", 0.2837, 0.1734, 0.8028], ["O", 0.7098, 0.4748, 0.5628], ["O", 0.6978, 0.0127, 0.8717], ["Ti", 0.8378, 0.2915, 0.7776], ["O", 0.8492, 0.6041, 0.5153], ["O", 0.4055, 0.847, 0.4699], ["O", 0.0711, 0.5359, 0.7353], ["O", 0.2535, 0.8054, 0.7005], ["O", 0.9174, 0.7353, 0.7345], ["O", 0.7899, 0.3335, 0.4946], ["O", 0.8259, 0.7982, 0.5555], ["Ti", 0.8033, 0.6144, 0.8977], ["O", 0.4896, 0.8185, 0.8861], ["O", 0.3319, 0.6452, 0.6021], ["O", 0.563, 0.4554, 0.7216], ["O", 0.233, 0.016, 0.9346], ["Ti", 0.519, 0.0708, 0.7733], ["O", 0.5025, 0.2669, 0.9417], ["O", 0.6869, 0.3504, 0.796], ["O", 0.5766, 0.1557, 0.6733], ["O", 0.5481, 0.6482, 0.5591], ["O", 0.3958, 0.4973, 0.8958], ["Ti", 0.8653, 0.3048, 0.663], ["O", 0.3148, 0.5442, 0.7682], ["O", 0.1027, 0.6701, 0.4796], ["O", 0.5164, 0.9008, 0.6399], ["O", 0.847, 0.1885, 0.824], ["Ti", 0.599, 0.3028, 0.6984], ["O", 0.284, 0.9095, 0.8551], ["O", 0.4489, 0.133, 0.8196], ["O", 0.9578, 0.6625, 0.8165], ["O", 0.1212, 0.2257, 0.556], ["O", 0.7718, 0.5959, 0.6888], ["Ti", 0.9849, 0.5558, 0.6149], ["Ti", 0.4818, 0.7616, 0.519], ["Ti", 0.9382, 0.5898, 0.7093], ["O", 0.531, 0.0675, 0.4961], ["O", 0.8124, 0.4914, 0.857], ["Ti", 0.4479, 0.1591, 0.5325], ["O", 0.3884, 0.6658, 0.8411], ["O", 0.3562, 0.3235, 0.817], ["O", 0.0102, 0.0288, 0.8938], ["Ti", 0.9274, 0.894, 0.9183], ["Zr", 0.1067, 0.1926, 0.9026], ["O", 0.1707, 0.566, 0.8725], ["Ti", 0.9264, 0.7881, 0.7891], ["Zr", 0.9785, 0.7651, 0.5274], ["O", 0.3213, 0.7979, 0.7735], ["O", 0.097, 0.8724, 0.7811], ["O", 0.5321, 0.8941, 0.8088], ["O", 0.0725, 0.8056, 0.878], ["O", 0.321, 0.6879, 0.5149], ["O", 0.5197, 0.4652, 0.8238], ["O", 0.701, 0.8071, 0.7061], ["O", 0.2342, 0.4626, 0.5377], ["O", 0.5494, 0.2676, 0.5587], ["O", 0.9229, 0.9454, 0.8211], ["Ti", 0.1903, 0.4403, 0.748], ["Ti", 0.7228, 0.6711, 0.5571], ["O", 0.4066, 0.3835, 0.4676], ["O", 0.6734, 0.7383, 0.6144], ["Ti", 0.2292, 0.4059, 0.6544], ["Ti", 0.4251, 0.6646, 0.9054], ["Ti", 0.6258, 0.5972, 0.7175], ["O", 0.8092, 0.7927, 0.8935], ["O", 0.8488, 0.6221, 0.6024], ["Ti", 0.8498, 0.4475, 0.5293], ["O", 0.9761, 0.1815, 0.6639], ["O", 0.8941, 0.3579, 0.9748], ["Ti", 0.7915, 0.0444, 0.8234], ["Ti", 0.0554, 0.0685, 0.5456], ["O", 0.5267, 0.226, 0.7525], ["O", 0.7463, 0.8241, 0.7988], ["O", 0.0776, 0.905, 0.5365], ["O", 0.1701, 0.1245, 0.841], ["Zr", 0.8107, 0.7578, 0.6537], ["Zr", 0.3155, 0.4997, 0.8324], ["O", 0.3152, 0.1915, 0.5036], ["O", 0.2997, 0.2795, 0.6307], ["O", 0.1365, 0.0395, 0.6108], ["O", 0.0268, 0.33, 0.88], ["O", 0.4086, 0.889, 0.9714], ["Ti", 0.6412, 0.351, 0.5943], ["O", 0.0739, 0.6524, 0.5708], ["O", 0.5287, 0.7073, 0.7529], ["O", 0.1217, 0.0323, 0.7119], ["O", 0.1346, 0.6196, 0.9738], ["O", 0.138, 0.3375, 0.695], ["O", 0.9691, 0.5949, 0.9015], ["O", 0.9473, 0.4189, 0.5771], ["O", 0.2877, 0.7396, 0.9191], ["Ti", 0.2797, 0.1216, 0.6192], ["Ti", 0.5864, 0.134, 0.9075], ["O", 0.0113, 0.0914, 0.4919], ["Ti", 0.3879, 0.8208, 0.8244], ["Ti", 0.1013, 0.3803, 0.5523], ["Ti", 0.3568, 0.9212, 0.9197], ["O", 0.6817, 0.0539, 0.7796], ["O", 0.511, 0.6638, 0.9526], ["Zr", 0.654, 0.8274, 0.8584], ["Zr", 0.4908, 0.7369, 0.615], ["Ti", 0.3738, 0.3613, 0.9282], ["O", 0.7625, 0.3026, 0.7105], ["O", 0.1398, 0.4629, 0.611], ["O", 0.6517, 0.7403, 0.4994], ["O", 0.1982, 0.2505, 0.7602], ["O", 0.0088, 0.7914, 0.9515], ["O", 0.657, 0.6474, 0.861], ["Ti", 0.9851, 0.0368, 0.6332], ["O", 0.9223, 0.4116, 0.7899], ["Zr", 0.3579, 0.6728, 0.7215]]}, "structure_after_r2scan": {"lattice_angstrom": [[11.336, 0.0, 0.0], [0.0, 11.336, 0.0], [0.0, 0.0, 31.453]], "sites_fractional": [["Ga", 0.9754, 0.9759, 0.4544], ["Ga", 0.2999, 0.2677, 0.4568], ["Ga", 0.0378, 0.5244, 0.4572], ["Ga", 0.2557, 0.7417, 0.4615], ["Ga", 0.4789, 0.9778, 0.4508], ["Ga", 0.7595, 0.258, 0.4445], ["Ga", 0.4768, 0.4773, 0.4344], ["Ga", 0.7545, 0.7647, 0.4554], ["As", 0.1394, 0.3749, 0.4126], ["As", 0.3736, 0.1199, 0.4059], ["As", 0.13, 0.8734, 0.4125], ["As", 0.3678, 0.6337, 0.4042], ["As", 0.6314, 0.373, 0.3999], ["As", 0.8763, 0.1178, 0.4061], ["As", 0.6296, 0.8795, 0.4068], ["As", 0.8752, 0.62, 0.4118], ["Ga", 0.0068, 0.2552, 0.3635], ["Ga", 0.245, 0.997, 0.3621], ["Ga", 0.0002, 0.7488, 0.365], ["Ga", 0.248, 0.4969, 0.3608], ["Ga", 0.4964, 0.2422, 0.3596], ["Ga", 0.7484, 0.0005, 0.3596], ["Ga", 0.5042, 0.7542, 0.3612], ["Ga", 0.7596, 0.5073, 0.3599], ["As", 0.125, 0.125, 0.3154], ["As", 0.375, 0.375, 0.3154], ["As", 0.125, 0.625, 0.3154], ["As", 0.375, 0.875, 0.3154], ["As", 0.625, 0.125, 0.3154], ["As", 0.875, 0.375, 0.3154], ["As", 0.625, 0.625, 0.3154], ["As", 0.875, 0.875, 0.3154], ["Ga", 0.0, 0.0, 0.2703], ["Ga", 0.25, 0.25, 0.2703], ["Ga", 0.0, 0.5, 0.2703], ["Ga", 0.25, 0.75, 0.2703], ["Ga", 0.5, 0.0, 0.2703], ["Ga", 0.75, 0.25, 0.2703], ["Ga", 0.5, 0.5, 0.2703], ["Ga", 0.75, 0.75, 0.2703], ["As", 0.125, 0.375, 0.2253], ["As", 0.375, 0.125, 0.2253], ["As", 0.125, 0.875, 0.2253], ["As", 0.375, 0.625, 0.2253], ["As", 0.625, 0.375, 0.2253], ["As", 0.875, 0.125, 0.2253], ["As", 0.625, 0.875, 0.2253], ["As", 0.875, 0.625, 0.2253], ["Ga", 0.0, 0.25, 0.1802], ["Ga", 0.25, 0.0, 0.1802], ["Ga", 0.0, 0.75, 0.1802], ["Ga", 0.25, 0.5, 0.1802], ["Ga", 0.5, 0.25, 0.1802], ["Ga", 0.75, 0.0, 0.1802], ["Ga", 0.5, 0.75, 0.1802], ["Ga", 0.75, 0.5, 0.1802], ["As", 0.125, 0.125, 0.1352], ["As", 0.375, 0.375, 0.1352], ["As", 0.125, 0.625, 0.1352], ["As", 0.375, 0.875, 0.1352], ["As", 0.625, 0.125, 0.1352], ["As", 0.875, 0.375, 0.1352], ["As", 0.625, 0.625, 0.1352], ["As", 0.875, 0.875, 0.1352], ["Ga", 0.9983, 0.9979, 0.0899], ["Ga", 0.2555, 0.2491, 0.0887], ["Ga", 0.9979, 0.5013, 0.0917], ["Ga", 0.2486, 0.7576, 0.0904], ["Ga", 0.4968, 0.9976, 0.0862], ["Ga", 0.7461, 0.2533, 0.0898], ["Ga", 0.5008, 0.4986, 0.0878], ["Ga", 0.7511, 0.749, 0.088], ["As", 0.1218, 0.3762, 0.0489], ["As", 0.3716, 0.126, 0.037], ["As", 0.1269, 0.8837, 0.0419], ["As", 0.3704, 0.6313, 0.0465], ["As", 0.6316, 0.3755, 0.0391], ["As", 0.8685, 0.1225, 0.0475], ["As", 0.6257, 0.8702, 0.04], ["As", 0.8787, 0.6189, 0.0428], ["Ga", 0.9872, 0.2587, 0.0066], ["Ga", 0.2018, 0.0444, 0.9925], ["Ga", 0.035, 0.7189, 0.0035], ["Ga", 0.2311, 0.5144, 0.0056], ["Ga", 0.5372, 0.2197, 0.9957], ["Ga", 0.7433, 0.0126, 0.9982], ["Ga", 0.4797, 0.7575, 0.9977], ["Ga", 0.7935, 0.4665, 0.9945], ["O", 0.4548, 0.034, 0.9044], ["Ti", 0.4875, 0.0037, 0.677], ["O", 0.2524, 0.2687, 0.9102], ["Ti", 0.6151, 0.806, 0.7551], ["O", 0.4571, 0.8394, 0.5626], ["O", 0.9619, 0.1744, 0.7547], ["O", 0.3334, 0.0445, 0.6749], ["O", 0.273, 0.4813, 0.6945], ["O", 0.7482, 0.554, 0.9474], ["O", 0.1466, 0.4211, 0.808], ["Ti", 0.6767, 0.5045, 0.8195], ["O", 0.5334, 0.9511, 0.7322], ["Ti", 0.1105, 0.6744, 0.9096], ["O", 0.6968, 0.575, 0.7702], ["O", 0.6381, 0.1074, 0.967], ["O", 0.5709, 0.2111, 0.8567], ["O", 0.4784, 0.6328, 0.6764], ["O", 0.1888, 0.023, 0.7768], ["Ti", 0.089, 0.1483, 0.7262], ["O", 0.0868, 0.1605, 0.9729], ["O", 0.5822, 0.3679, 0.6474], ["O", 0.7749, 0.2565, 0.6176], ["Ti", 0.1738, 0.8773, 0.7395], ["Zr", 0.9999, 0.4691, 0.8484], ["O", 0.9796, 0.6406, 0.6638], ["Ti", 0.2303, 0.6045, 0.5561], ["Ti", 0.525, 0.2989, 0.8115], ["Zr", 0.0978, 0.9445, 0.837], ["O", 0.8416, 0.9524, 0.9575], ["O", 0.892, 0.8425, 0.4751], ["O", 0.9265, 0.4243, 0.6646], ["O", 0.3326, 0.4136, 0.9781], ["O", 0.0052, 0.4191, 0.5024], ["O", 0.8987, 0.8804, 0.6543], ["O", 0.3826, 0.0665, 0.5836], ["O", 0.9277, 0.0461, 0.5912], ["Ti", 0.2674, 0.1573, 0.8057], ["O", 0.7052, 0.4601, 0.5642], ["O", 0.6945, 0.0008, 0.8762], ["Ti", 0.8369, 0.2736, 0.7809], ["O", 0.8403, 0.5938, 0.5157], ["O", 0.4028, 0.8423, 0.4708], ["O", 0.0578, 0.5059, 0.7354], ["O", 0.2175, 0.7597, 0.702], ["O", 0.8986, 0.7038, 0.7349], ["O", 0.781, 0.3218, 0.495], ["O", 0.8195, 0.7853, 0.5575], ["Ti", 0.7995, 0.6029, 0.8984], ["O", 0.4828, 0.809, 0.8844], ["O", 0.3216, 0.6355, 0.6005], ["O", 0.5512, 0.4319, 0.7247], ["O", 0.2226, 0.0053, 0.9352], ["Ti", 0.542, 0.0545, 0.7779], ["O", 0.5033, 0.2603, 0.9384], ["O", 0.6882, 0.3425, 0.7983], ["O", 0.5706, 0.142, 0.674], ["O", 0.5411, 0.6356, 0.5579], ["O", 0.3874, 0.4901, 0.8946], ["Ti", 0.8612, 0.2786, 0.6639], ["O", 0.3012, 0.5301, 0.7688], ["O", 0.1013, 0.6599, 0.4835], ["O", 0.4994, 0.8785, 0.6456], ["O", 0.8574, 0.1908, 0.8317], ["Ti", 0.5993, 0.2879, 0.6987], ["O", 0.2749, 0.8979, 0.8539], ["O", 0.407, 0.075, 0.8078], ["O", 0.9401, 0.6406, 0.8184], ["O", 0.1087, 0.2122, 0.5589], ["O", 0.7573, 0.5667, 0.6884], ["Ti", 0.9793, 0.5388, 0.6148], ["Ti", 0.4801, 0.7535, 0.5186], ["Ti", 0.9259, 0.5586, 0.7093], ["O", 0.5261, 0.057, 0.4989], ["O", 0.8055, 0.4773, 0.8592], ["Ti", 0.4448, 0.1449, 0.536], ["O", 0.3727, 0.6603, 0.8384], ["O", 0.3547, 0.3041, 0.8208], ["O", 0.9939, 0.0204, 0.8898], ["Ti", 0.9241, 0.8843, 0.9175], ["Zr", 0.0964, 0.1835, 0.9062], ["O", 0.1628, 0.5578, 0.8708], ["Ti", 0.9101, 0.7626, 0.7887], ["Zr", 0.9732, 0.7542, 0.528], ["O", 0.3157, 0.8125, 0.7691], ["O", 0.0738, 0.8244, 0.7805], ["O", 0.5345, 0.88, 0.8086], ["O", 0.0665, 0.8009, 0.8753], ["O", 0.3214, 0.6773, 0.5132], ["O", 0.516, 0.459, 0.8235], ["O", 0.6849, 0.7761, 0.7059], ["O", 0.2258, 0.4517, 0.54], ["O", 0.5471, 0.2527, 0.562], ["O", 0.9149, 0.9332, 0.8181], ["Ti", 0.1816, 0.4161, 0.7485], ["Ti", 0.7175, 0.6605, 0.5571], ["O", 0.4054, 0.3821, 0.4693], ["O", 0.6641, 0.721, 0.6153], ["Ti", 0.2122, 0.3751, 0.6562], ["Ti", 0.4184, 0.6572, 0.904], ["Ti", 0.612, 0.5749, 0.7156], ["O", 0.8051, 0.7817, 0.8937], ["O", 0.8424, 0.6072, 0.6033], ["Ti", 0.8429, 0.4362, 0.5285], ["O", 0.9641, 0.1528, 0.6703], ["O", 0.8905, 0.3518, 0.9761], ["Ti", 0.804, 0.0449, 0.833], ["Ti", 0.0456, 0.0519, 0.5527], ["O", 0.5321, 0.2099, 0.757], ["O", 0.7365, 0.8001, 0.7982], ["O", 0.0729, 0.8884, 0.5413], ["O", 0.1643, 0.1199, 0.8488], ["Zr", 0.8027, 0.7329, 0.6553], ["Zr", 0.3057, 0.4877, 0.8327], ["O", 0.3161, 0.1891, 0.5077], ["O", 0.2965, 0.2595, 0.6322], ["O", 0.1385, 0.0224, 0.6137], ["O", 0.0194, 0.3232, 0.8838], ["O", 0.3998, 0.8793, 0.9707], ["Ti", 0.6439, 0.3354, 0.5954], ["O", 0.0667, 0.6347, 0.5721], ["O", 0.5087, 0.686, 0.7526], ["O", 0.0951, 0.9922, 0.7027], ["O", 0.1339, 0.612, 0.973], ["O", 0.1235, 0.3018, 0.6962], ["O", 0.9644, 0.5868, 0.9024], ["O", 0.9381, 0.4047, 0.5766], ["O", 0.2806, 0.7331, 0.9178], ["Ti", 0.2797, 0.1002, 0.6234], ["Ti", 0.5774, 0.1205, 0.9065], ["O", 0.9951, 0.0748, 0.4994], ["Ti", 0.3795, 0.8153, 0.8223], ["Ti", 0.092, 0.3664, 0.5527], ["Ti", 0.3444, 0.9097, 0.9194], ["O", 0.7018, 0.0577, 0.7886], ["O", 0.5014, 0.6583, 0.9514], ["Zr", 0.6503, 0.8161, 0.8584], ["Zr", 0.4822, 0.7203, 0.6138], ["Ti", 0.3708, 0.3556, 0.9289], ["O", 0.7617, 0.2805, 0.7127], ["O", 0.1259, 0.4371, 0.6134], ["O", 0.6479, 0.7344, 0.4997], ["O", 0.2095, 0.2407, 0.759], ["O", 0.0112, 0.7848, 0.9504], ["O", 0.6512, 0.637, 0.8617], ["Ti", 0.991, 0.0072, 0.6431], ["O", 0.9166, 0.3976, 0.7909], ["Zr", 0.3425, 0.6473, 0.7202]]}, "definitions": "The barrier for holes is the channel's valence edge less the insulator's, and that for electrons is the insulator's conduction edge less the channel's. By our own rule, the glass's valence edge passes over one filled level for every 20 anions, which in oxides usually puts it 0.2 to 0.7 eV under the highest, and with nitrogen can put it further. Its conduction edge passes over up to as many empty levels that are spread over fewer than ten atoms.", "run_times": ["r²SCAN and HSE06 on the channel's crystal in our DFT code (8 atoms): 46 s on 16 vCPUs (Intel Xeon).", "melt, quench and vibrations of the glass with PET-MAD, 6 runs (105 atoms): 916 to 2,461 s each on 4 vCPUs (AMD EPYC, Intel Xeon).", "r²SCAN relaxation of the glass in our DFT code, 6 runs (105 atoms): 199 to 940 s each on 16 vCPUs (AMD EPYC, Intel Xeon).", "levels of the glass in our DFT code, once with HSE06 and twice with dielectric-dependent PBE0, 6 runs (105 atoms): 274 to 733 s each on 16 vCPUs (AMD EPYC, Intel Xeon).", "melt and quench of the insulator on the channel with PET-MAD, 10 runs (235 atoms): 598 to 2,184 s each on 16 vCPUs (AMD EPYC, Intel Xeon).", "r²SCAN relaxation of the stack in our DFT code, 10 runs (235 atoms): 234 to 492 s each on 16 vCPUs (AMD EPYC, Intel Xeon)."]}